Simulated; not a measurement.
{"formula": "SbSeI", "space_group": "Pnma", "property": "the electronic and static permittivities, Born charges and optical vibrations at Γ", "method": {"name": "the dielectric response, starting from the crystal as relaxed in PBE", "program": "our DFT code", "run_in": "PBE", "as_run": ["Our DFT code calculated the response to a field and the vibrations at Γ by perturbation theory in PBE, for the relaxed crystal."], "by_quantity": ["birefringence: PBE, of the electrons alone, at long wavelengths; in size", "refractive index: PBE, of the electrons alone, at long wavelengths"], "in_general": "Perturbation theory gives the electronic permittivity and, except in most magnets, the Born charges. Where it can't take the ground state's functional, another stands in. Harmonic vibrations give the ions' part. Against measurements, r²SCAN's electronic permittivity was typically 5% off (HSE06's 2%), at worst 31% high or 66% low, and the top frequency 3%. Across 120 crystals, r²SCAN's static permittivity was typically 4% off below 20, and 21% above. Our DFT code gives the electrons' response and force constants. A repeat uses VASP. Our own scripts take slopes where runs give only forces or Berry phases, impose symmetry and sum rules, find the modes, and apply Gonze and Lee's formulas.", "caveats": ["In our tests r²SCAN's ε∞ was 7% above measurement in GaAs, but 29% in Cu₂O, whose band edge has d states."]}, "notes": ["Our DFT code calculated the response to a field and the vibrations at Γ by perturbation theory in PBE, for the relaxed crystal."], "caution": "Some of these results are doubtful; see the notes after them.", "values": {"electronic_permittivity": 9.07, "static_permittivity": 56.8, "refractive_index": 3.012, "birefringence": 1.022, "lowest_optical_vibration_at_Γ_in_cm⁻¹": 8, "highest_vibration_at_Γ_without_the_longitudinal_shift_in_cm⁻¹": 211, "highest_vibration_at_Γ_with_the_longitudinal_shift_in_cm⁻¹": 213}, "structure": {"cell": {"a": 9.07, "b": 4.182, "c": 11.431}, "sites": [["Sb", "4c", 0.0962, 0.25, 0.1273], ["Se", "4c", 0.3317, 0.25, 0.4693], ["I", "4c", 0.0396, 0.25, 0.6957]], "relaxed_in": "PBE", "starting_structure": "a measured one from the Crystallography Open Database"}, "notes_on_the_results": {"notes": ["Electronic permittivity ε∞, with the ions held: 6.32 along a, 12.51 along b and 8.39 along c, with a mean of 9.07. Well below the gap and above the vibrations, the mean gives a refractive index of 3.012, and the birefringence is 1.022. In PBE, whose gaps are usually too narrow, the least direct gap is only 1.44 eV, so the index and the figures that follow from it may be too large. In our tests r²SCAN's ε∞ was 7% above measurement in GaAs, but 29% in Cu₂O, whose band edge has d states.", "Born charges in e, as means over directions: Sb +3.79 (principal values +1.51, +3.24 and +6.62), Se −1.66 (principal values −3.40, −1.27 and −0.33), I −2.12 (principal values −3.22, −2.64 and −0.51).", "Static permittivity, with the ions free and the cell held: 8.79 along a, 142 along b and 19.4 along c, with a mean of 56.8. Of the 47.7 that the ions add to the mean, 41.3 comes from the vibration at 39 cm⁻¹ (kinetic energy 53% Sb and 47% I). The lowest vibration that adds 0.1 or more is at 23 cm⁻¹ (47% I, 31% Sb and 22% Se), and adds 0.23. The polar vibrations' mean frequency, weighted by what each adds and taken over inverse squares, is 40 cm⁻¹.", "Optical vibrations at Γ, without the longitudinal shift, run from 8 to 211 cm⁻¹, and number 33. The lowest one's kinetic energy is 47% Sb, 31% I and 22% Se, and the highest one's 59% Se and 41% Sb. With the field that a long polar wave brings, the highest frequency in any direction is 213 cm⁻¹.", "The lowest frequency is too near zero to tell whether the crystal would distort, since for such a vibration a real one under 20 cm⁻¹ can't be told from an imaginary one."], "on_the_method": {"caveats": ["In PBE, whose gaps are usually too narrow, the least direct gap is only 1.44 eV, so the index and the figures that follow from it may be too large.", "The lowest frequency is too near zero to tell whether the crystal would distort, since for such a vibration a real one under 20 cm⁻¹ can't be told from an imaginary one."]}}, "run_times": {"this_calculation": ["Our DFT code, PBE DFPT Γ-point phonons, permittivity and Born charges with their ground state (12 atoms, 60 k-points, 768-point k-mesh for the field's response in a reduced basis): 7.5 min on 16 vCPUs (Intel Xeon)."]}}